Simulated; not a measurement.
{"formula": "LaSb", "space_group": "Fm-3m", "property": "phonon-limited electrical resistivity", "method": {"name": "An attempt at harmonic phonons and their coupling to the electrons by linear response in r²SCAN, without spin–orbit coupling, and then at the Boltzmann equation, whose result our own script scales to the converged plasma energy", "program": "dft"}, "notes": ["The second relaxation and the linear response have no dispersion forces."], "caution": "Some of these results are doubtful; see the notes after them.", "structure": {"cell": {"a": 6.532}, "sites": [["La", "4a", 0, 0, 0], ["Sb", "4b", 0.5, 0.5, 0.5]], "relaxed_in": "r²SCAN+rVV10", "starting_structure": "a measured one from the Crystallography Open Database"}, "values": {"resistivity_300K_microohm_cm": null}, "ground_state": {"method": "r²SCAN+rVV10", "program": "dft", "energy_above_hull_meV_per_atom": 0, "magnetic_order": "none"}, "notes_on_the_results": {"notes": ["No value is given. It is a semimetal or a poor metal, with a plasma energy of 0.7 eV in r²SCAN, whose few carriers depend too much on the functional and the mesh.", "The run's numbers follow all the same. They may be far off.", "The DFT code relaxed the crystal again in r²SCAN, where its volume is 1.4% larger. Linear response gave its harmonic phonons and their coupling to the electrons, on a mesh that stands for a supercell 14 Å wide. The electrons' smearing of 0.4 eV, with which the phonons were calculated, can hide a weak charge-density wave. For the sums over the Fermi surface, the phonons and their coupling were interpolated onto a much denser mesh.", "By the Boltzmann equation, phonons give a perfect crystal 78.8 μΩ cm at 300 K.", "Carriers, in r²SCAN: a plasma energy of 0.74 eV, 0.06 states per eV per atom at the Fermi level, and a root mean square speed of 0.35 × 10⁶ m/s. The density of states is averaged over much less than 0.1 eV, and a mean over that range differs from it.", "Scattering: λ = 0.04, and λ_tr = 0.05 with each collision counted by how much it turns the current. Half of λ_tr comes from phonons under 15.5 meV. The lifetime, by Drude's formula, is 115 fs.", "In μΩ cm, the resistivity is 1207 λ_tr over the square of the plasma energy in eV, times 0.98 for how fully 300 K excites the phonons, and times 0.80 for the rest: the current favours the states that scatter least, and the bands change within kT of the Fermi level. With only the temperature and the phonons' excitation changed, as in Ziman's formula, it rises by 0.350% per K at 300 K, and falls to 15 μΩ cm at 77 K, where that formula errs high. Half of the resistivity at 77 K comes from phonons under 15.5 meV.", "The mean free path, weighted by the current, is 47.0 nm. A square wire 8 nm wide along an edge of the cubic cell would have 414 μΩ cm, if its walls scatter every electron diffusely. Wires in other directions may differ: in our two tests on cubic metals, they gave up to 7% more in NiAl, and about twice as much in ReO₃.", "By Drude's formula, the resistivity is scaled from the plasma energy on the Fermi surface's mesh to the converged one. The mean free path isn't scaled, and its change with the mesh isn't given. With an eighth of the points on the mesh for the Fermi surface, the resistivity comes out 8% lower, and the wire's differs by 20%. That is usually mostly the coarser mesh's own error, and no error bar. The density of states on the mesh for the Fermi surface is 9% below the converged one, so λ is probably about as much too low. The figure that is given for the states at the Fermi level is the converged one, and not the mesh's. The phonons' own mesh wasn't refined. The phonons were calculated directly at none of the wavevectors that would double the primitive cell, so an instability there could be missed. Correcting the interpolated phonons on a finer mesh of k-points moves λ by 20%, so it is rougher than usual.", "The remaining notes are on the crystal's structure and ground state.", "Spin–orbit coupling takes the ground state's density of states at the Fermi level from 0.07 to 0.10 per eV per atom."], "on_the_method": {"known_error": "In our tests it gave 0.35 to 1.6 times the measured resistivities of 37 compounds, and typically 0.85 times. Those runs had passed the checks that this one failed."}}, "run_times": {"this_property": ["r²SCAN single point (2 atoms, 5×5×5 k-mesh): 4 s on 4 vCPUs (AMD EPYC).", "r²SCAN relaxation, 2 runs (2 atoms): 6 s (11×11×11 k-mesh, 4 steps) and 9 s (14×14×14 k-mesh, 2 steps) on 4 vCPUs (AMD EPYC).", "r²SCAN DFPT electron–phonon coupling with its ground state, Boltzmann resistivity and Eliashberg equations (2 atoms, 9×9×9 k-mesh, 3×3×3 q-mesh, 26×26×26 fine k- and q-mesh): 3.8 min on 16 vCPUs (AMD EPYC).", "Together these used 62 vCPU-minutes."]}}